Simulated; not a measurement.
{"formula": "ScNi4Au", "space_group": "F-43m", "property": "magnetic ground state among collinear orders", "method": {"name": "r²SCAN", "program": "dft", "known_error": "On metals of V to Ni other than oxides and halides in our tests, it told rightly whether a magnet has a net moment or is an antiferromagnet in 82 of 96, made strong magnets' net moments 14% too large on average, and gave moments to 13 of 22 that have no magnetic order."}, "notes": ["The moments are spins alone, and a site's is that within a sphere whose radius is about 0.4 of its atom's shortest bond.", "The values with spin–orbit coupling rest on a further run, with no atom moved and the spins started along c. All the others leave it out.", "Moments that are too large can reverse the polarisation's sign, as they do in iron.", "In our tests r²SCAN made most magnetic metals' net moments too large, a few by over half. A weak moment can be several times too large, and even a large one may not be real."], "caution": "Some of these results are doubtful; see the notes after them.", "values": {"magnetic_order": "ferromagnetic", "kind_of_order_is_decided_in_this_method": false, "net_moment_μB_per_formula_unit": 1.23, "magnetisation_T": 0.19, "site_moments_μB": {"Sc": -0.1, "Ni": 0.38}, "spin_polarisation_at_fermi_level_percent": -61, "with_spin_orbit": {"sizes_of_spin_moments_μB": {"Ni": 0.28}, "net_spin_moment_μB_per_formula_unit": 0.89}, "without_it_on_the_same_k_points": {"sizes_of_spin_moments_μB": {"Ni": 0.28}, "net_spin_moment_μB_per_formula_unit": 0.87}, "list_of_orders": [{"order": "no moments", "energy_meV_per_magnetic_atom": -0.8}, {"order": "parallel spins", "energy_meV_per_magnetic_atom": 0}]}, "structure": {"cell": {"a": 6.764}, "sites": [["Sc", "4a", 0, 0, 0], ["Ni", "16e", 0.6246, 0.6246, 0.6246], ["Au", "4c", 0.25, 0.25, 0.25]], "relaxed_in": "r²SCAN", "starting_structure": "a calculated one from the Materials Project"}, "ground_state": {"method": "r²SCAN", "program": "dft", "energy_above_hull_meV_per_atom": 0}, "notes_on_the_results": {"notes": ["By their coarse meshes of k-points, the list's energies can be several meV off.", "The polarisation is averaged over about 0.1 eV, and is negative since it favours the minority spin.", "The magnetic order is undecided, since the lowest states are too close to rank with confidence. One of them has no moments, and the values are for another. DFT often gives a metal weak moments that the real one lacks, so this one's may not be real.", "This is the lowest state found from eight collinear starts. The list's distances and energies, per Ni, are from rougher runs with fewer k-points, on the structure relaxed from parallel spins. With the full k-points, and relaxed only where that promised a gain, the best other state lies 1.5 meV per Ni higher."]}}